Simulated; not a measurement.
{"formula": "Nb5WMn4", "space_group": "P4/mmm", "property": "relaxed structure and formation energy", "method": {"name": "r²SCAN", "program": "dft", "known_error": "On alloys and other crystals with few anions or none in our tests, it missed measured formation enthalpies by 0.05 eV per atom and volumes by 1.5% on average. Its competing phases and elements may have used any of our builds. Put on one zero, their energies agreed within 0.13 meV per atom in nine of ten, but about one magnetic run in fifty ended in another state."}, "notes": ["A learned potential took the relaxation's first steps, and DFT finished it. No distortion of lower symmetry was looked for, except any that an order of spins or orbitals brings, so the crystal may be unstable against one.", "In our tests the cohesive energies of 22 transition metals missed by 0.4 eV per atom on average, and a compound carries its elements' errors in proportion.", "The states at the Fermi level are averaged over about 0.1 eV.", "A label such as Nb1 counts that element's sites, in the structure's order.", "The formation energy is relative to bcc Nb, bcc W and antiferromagnetic δ-Mn (lower in r²SCAN than its usual form).", "Our list of phases has no other structure of this formula, so none was compared."], "values": {"formation_energy_eV_per_atom": 0.047, "energy_above_hull_meV_per_atom": 92, "cohesive_energy_eV_per_atom": 5.26, "band_gap_eV": 0.0, "states_at_fermi_level_per_eV_per_atom": 0.54, "unenhanced_sommerfeld_coefficient_mJ_per_K2_per_mol_of_atoms": 1.27, "density_g_per_cm3": 9.74, "volume_Å3_per_atom": 14.8, "magnetic_order": "none", "formation_energy_with_spin_orbit_eV_per_atom": 0.047, "band_gap_with_spin_orbit_eV": 0.0, "states_at_fermi_level_with_spin_orbit_per_eV_per_atom": 0.52, "dimensions_of_bonding": 3, "is_polar": false, "nearest_neighbours_Å": {"Nb–Mn": 2.66, "Nb–W": 2.75}, "neighbours": {"Nb1": "8 Mn at 2.66 Å and 6 Nb (2 at 3.04 and 4 at 3.09 Å)", "Nb2": "8 Mn at 2.66 Å and 6 Nb (1 at 3.04, 1 at 3.05 and 4 at 3.09 Å)", "Nb3": "4 Mn at 2.67 Å, 4 W at 2.75 Å and 6 Nb (1 at 3.05, 4 at 3.09 and 1 at 3.34 Å)", "W": "8 Nb at 2.75 Å, 4 W at 3.09 Å and 2 Mn at 3.21 Å", "Mn1": "8 Nb at 2.66 Å and 6 Mn (2 at 3.03 and 4 at 3.09 Å)", "Mn2": "8 Nb (4 at 2.66 and 4 at 2.67 Å), 5 Mn (1 at 3.03 and 4 at 3.09 Å) and 1 W at 3.21 Å"}, "lowest_mixture_of_other_formulas": [{"formula": "NbMn2", "space_group": "P6_3/mmc", "share_of_atoms": 0.6, "formation_energy_eV_per_atom": -0.055, "structure_is_from": "the Materials Project"}, {"formula": "NbW", "space_group": "Fd-3m", "share_of_atoms": 0.2, "formation_energy_eV_per_atom": -0.058, "structure_is_from": "OQMD"}, {"formula": "Nb", "share_of_atoms": 0.2}], "energy_above_that_mixture_meV_per_atom": 92}, "structure": {"cell": {"a": 3.089, "c": 15.509}, "sites": [["Nb", "1a", 0, 0, 0], ["Nb", "2g", 0, 0, 0.1958], ["Nb", "2g", 0, 0, 0.3923], ["W", "1d", 0.5, 0.5, 0.5], ["Mn", "2h", 0.5, 0.5, 0.0978], ["Mn", "2h", 0.5, 0.5, 0.2932]], "relaxed_in": "r²SCAN", "before_relaxation": {"source": "a calculated one from the Alexandria database", "space_group": "P4/mmm", "cell": {"a": 3.11, "c": 15.593}, "sites": [["Nb", "1a", 0, 0, 0], ["Nb", "2g", 0, 0, 0.1957], ["Nb", "2g", 0, 0, 0.3923], ["W", "1d", 0.5, 0.5, 0.5], ["Mn", "2h", 0.5, 0.5, 0.0978], ["Mn", "2h", 0.5, 0.5, 0.293]]}}, "notes_on_the_results": {"notes": ["The values with spin–orbit coupling rest on a further run, with no atom moved. All the others leave it out. The coupling's change in the states at the Fermi level is only rough, above all near a band's edge, since its tetrahedra aren't corrected for the bands' curvature.", "The hull is built from a list of measured and predicted phases of these elements, in the same method. Most of those were relaxed by a learned potential and then loosely by DFT, which in a few left the potential's cell as it was. Where a further search of such a phase's structure and magnetic order ended lower and lowers the hull, that result counts.", "No lower state came from starting with parallel or opposed spins. The first, coarse run had moments, which died in the relaxation."]}, "run_times": {"relaxation_and_ground_state": ["The learned potential PET-OMat, first guess at the structure, which DFT may not use (10 atoms): 10 s on 4 vCPUs (AMD EPYC).", "r²SCAN single point, 14 runs (10 atoms): from 9 s (256 k-points, light settings) to 84 s (576 k-points, spin-polarised) on 4 vCPUs (AMD EPYC), summing to 8.2 min.", "r²SCAN single point, 13 runs (20 atoms, 128 k-points, spin-polarised, light settings): 12 to 92 s each on 16 vCPUs (AMD EPYC), summing to 5.7 min.", "r²SCAN relaxation, 5 runs (10 atoms, spin-polarised): from 17 s (288 k-points, 5 steps) to 60 s (256 k-points, 16 steps) on 16 vCPUs (AMD EPYC), summing to 3.5 min.", "r²SCAN single point (10 atoms, 256 k-points, spin-polarised, light settings): 48 s on 4 vCPUs (AMD EPYC).", "r²SCAN single point with band energies (10 atoms, 324 k-points, bands at 162 k-points): 13 s on 16 vCPUs (AMD EPYC).", "r²SCAN single point with density of states (10 atoms, 162 k-points, 1,296-point k-mesh for the density of states): 24 s on 4 vCPUs (AMD EPYC).", "r²SCAN+SOC single point with density of states (10 atoms, 162 k-points, 1,296-point k-mesh for the density of states): 31 s on 16 vCPUs (AMD EPYC).", "Together these used 3.3 vCPU-hours."]}}